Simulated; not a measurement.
{"formula": "GaPO4", "space_group": "P3_121", "property": "lattice thermal conductivity", "of": {"temperature_K": 300}, "method": {"name": "the phonons' Boltzmann equation with three-phonon, four-phonon and isotope scattering, and wave-like tunnelling between branches, on forces from r²SCAN", "program": "The DFT code, and phono3py 4.13, with our own scripts for the force constants, the four-phonon rates and the isotopes' scattering", "known_error": "In our test of r²SCAN near 300 K on 44 crystals that are bonded in three dimensions, it lay typically 13% above single crystals' measured values and 50% above polycrystals', and one in ten was off by a factor of 2. Our first tests had four-phonon rates from the quartic constants alone. With this record's method, on r²SCAN's or r²SCAN+rVV10's forces from the DFT code, 68 crystals' conductivities near 300 K lay a median of 12% above their measured values, and missed them by a factor of 1.3 on average. Most of those have no molecular ion."}, "notes": ["The conductivity is a mean over directions, for the perfect lattice as it is at 0 K, whether or not that survives to this temperature.", "The force constants were fitted to the forces in 78 randomly displaced supercells, with Born charges found by perturbation theory with r²SCAN.", "The strongest bonds set the cubic forces' share, which says little of a loosely held atom.", "The carriers' medians are weighted by the heat that each mode carries, and that of the free path needn't be the product of the other two. These medians follow whichever modes still carry the heat, so more scattering can raise them.", "Branches are counted from the lowest at each wavevector.", "The phonons' mesh has 405 wavevectors, and a listed mode's share of the heat is that of all its equivalent wavevectors together. The modes nearest Γ also stand for the longer waves that the mesh misses, so their shares, and those of the lowest frequencies, depend on the mesh.", "Tunnelling between branches is in the conductivity, and is left out of the shares of the heat and of the medians.", "The grains' walls are taken to scatter every phonon. The values by axis within one grain have the bulk crystal's tunnelling.", "An element's sites are numbered in the order in which the structure lists them.", "Wavevectors q are in the reciprocal axes of the conventional cell.", "The remaining notes are on the crystal's structure and ground state.", "The gap in r²SCAN is typically 20 to 30% too narrow, by our tests."], "structure": {"cell": {"a": 4.904, "c": 11.082}, "sites": [["Ga", "3a", 0.4561, 0, "1/3"], ["P", "3b", 0.4559, 0, "5/6"], ["O", "6c", 0.0886, 0.6808, 0.2746], ["O", "6c", 0.1343, 0.7259, 0.7951]], "relaxed_in": "r²SCAN", "starting_structure": "a measured one from the Crystallography Open Database"}, "values": {"conductivity_W_per_m_K": 5.0, "conductivity_by_axis_W_per_m_K": {"a": 3.9, "b": 3.9, "c": 7.1}, "isotopically_pure_conductivity_W_per_m_K": 5.0, "conductivity_in_100_nm_grains_W_per_m_K": 3.3, "conductivity_by_axis_within_one_100_nm_grain_W_per_m_K": {"a": 2.7, "b": 2.7, "c": 4.7}, "frequency_below_which_heat_is_carried_in_100_nm_grains_cm-1": {"50%": 65, "90%": 146}, "percent_of_heat_by_the_lowest_three_branches_in_100_nm_grains": 59, "lattice_thermal_diffusivity_mm2_per_s": 2.4, "isochoric_heat_capacity_MJ_per_m3_K": 2.07, "heat_carriers": {"median_free_path_nm": null, "median_speed_km_per_s": 2.7, "median_lifetime_ps": null, "percent_of_heat_capacity_that_carries_half_the_heat": null}, "frequency_below_which_heat_is_carried_cm-1": {"50%": 52, "90%": 121}, "percent_of_heat_by_frequency_cm-1": {"0 to 40": 31, "40 to 60": 26, "60 to 80": 18, "80 to 100": 11, "100 to 120": 4, "120 to 140": 3, "140 to 160": 2, "over 160": 5}, "percent_of_heat_by_branch": {"1": 18, "2": 28, "3": 24, "4": 7, "5": 9, "6": 3, "7 to 54": 12}, "modes_that_carry_the_most_heat": [{"branch": 2, "at": "q = (1/9, 0, 0)", "equivalent_wavevectors": 6, "frequency_cm-1": 27, "speed_km_per_s": 3.4, "lifetime_ps": null, "percent_of_heat": null}, {"branch": 3, "at": "q = (1/9, 0, 0)", "equivalent_wavevectors": 6, "frequency_cm-1": 37, "speed_km_per_s": 4.2, "lifetime_ps": null, "percent_of_heat": null}, {"branch": 3, "at": "q = (0, 0, 1/5)", "equivalent_wavevectors": 2, "frequency_cm-1": 32, "speed_km_per_s": 5.2, "lifetime_ps": null, "percent_of_heat": null}, {"branch": 3, "at": "q = (1/9, 0, 1/5)", "equivalent_wavevectors": 6, "frequency_cm-1": 53, "speed_km_per_s": 4.8, "lifetime_ps": null, "percent_of_heat": null}, {"branch": 2, "at": "q = (0, 1/9, 1/5)", "equivalent_wavevectors": 6, "frequency_cm-1": 31, "speed_km_per_s": 2.8, "lifetime_ps": null, "percent_of_heat": null}, {"branch": 3, "at": "q = (0, 1/9, 1/5)", "equivalent_wavevectors": 6, "frequency_cm-1": 50, "speed_km_per_s": 4.8, "lifetime_ps": null, "percent_of_heat": null}, {"branch": 2, "at": "q = (1/9, 0, 1/5)", "equivalent_wavevectors": 6, "frequency_cm-1": 31, "speed_km_per_s": 3.1, "lifetime_ps": null, "percent_of_heat": null}, {"branch": 2, "at": "q = (0, 0, 1/5)", "equivalent_wavevectors": 2, "frequency_cm-1": 20, "speed_km_per_s": 3.4, "lifetime_ps": null, "percent_of_heat": null}], "heat_capacity_weighted_anharmonic_linewidth_percent_of_frequency": 1.8, "cubic_forces_at_classical_thermal_displacements_percent_of_harmonic": 14, "four_phonon_percent_of_heat_carrying_phonons_scattering": 5, "tunnelling_percent_of_conductivity": 6}, "ground_state": {"method": "r²SCAN", "program": "dft", "energy_above_hull_meV_per_atom": 0, "magnetic_order": "none"}, "notes_on_the_results": {"notes": ["The isotopes' scattering is by Tamura's formula, with each atom's density of modes from our own sum over 18,518 wavevectors, in place of phono3py's widths.", "The four-phonon rates are our own sum of the golden rule. Beside the quartic constants, their amplitude has the cubic ones in second order, which cancel much of the quartic term where stiff bonds swing.", "Resonances, which the three-phonon rates already count, are subtracted from the four-phonon ones, and a rate that then falls below zero is set to zero.", "In a piezoelectric crystal single modes' lifetimes are sensitive to the dynamical quadrupoles, which are left out. So the listed modes have no lifetimes or shares of the heat, and only the speed is given for the carriers.", "The conductivity would be 6% higher without four-phonon scattering, and 1% lower in the relaxation-time approximation.", "Our own correction for the longest sound waves, which phono3py's mesh samples poorly, gives 14% of the conductivity.", "Tunnelling isn't calculated again for the mean values without four-phonon scattering, with one isotope of each element and in grains, but is held at 0.28 W/(m K).", "By the fitted force constants, the lowest optical mode at Γ is 53 cm⁻¹, moving the atoms mostly perpendicular to c, with 47% of its kinetic energy on O (25% on O2 and 21% on O1), 38% on Ga and 15% on P; and the lowest mode of the waves that double the cell, at A, is 40 cm⁻¹, moving the atoms mostly perpendicular to c, with 43% of its kinetic energy on Ga, 40% on O (20% on O2 and 20% on O1) and 17% on P. Under 40 cm⁻¹ the fit can be off by tens of cm⁻¹, and can hide a weak instability.", "A separate calculation of its harmonic spectrum, by frozen waves, found no imaginary mode at its own wavevectors."]}, "run_times": {"this_property": ["Drawing of randomly displaced supercells: 2 s on 4 vCPUs (AMD EPYC).", "r²SCAN single point, 42 runs: from 8 s (54 atoms, 3 k-points) to 26 s (90 atoms, 2 k-points) on 4 vCPUs (AMD EPYC), summing to 12 min.", "r²SCAN single point, 40 runs: from 7 s (72 atoms, 4 k-points) to 19 s (90 atoms, 2×2×2 k-mesh) on 16 vCPUs (AMD EPYC), summing to 7.6 min.", "r²SCAN DFPT permittivity and Born charges with their ground state (18 atoms, 50 k-points, further k-points of its own for the field's response): 11 s on 16 vCPUs (AMD EPYC).", "phono3py and our own script, phonon Boltzmann transport with three-phonon scattering and randomly sampled four-phonon processes, after a fit of force constants to given forces (18 atoms, 405 three-phonon q-points): 27 min on 16 vCPUs (AMD EPYC).", "Together these used 10 vCPU-hours."]}}